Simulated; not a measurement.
{"formula": "CrThS3", "space_group": "Pnma", "property": "orbital make-up of the electronic states", "method": {"name": "r²SCAN, with Löwdin's projections of the states", "program": "our DFT code", "known_error": "In our tests on 61 crystals, our DFT code and VASP agreed within 0.05 eV on a centre and 1 point on a share nine times in ten, but another choice of orbitals often changes a share by 10 to 60% of itself, and typically moves a centre by 0.1 eV, or by 0.3 for an early metal's d and 0.7 for a metal's p."}, "notes": ["Our DFT code projects the states on free atoms' orbitals, made orthogonal by Löwdin's method, and our own script averages over energy, so counts and shares are approximate.", "A shell's centre is the mean energy of the middle 80% of its filled states, over all its element's atoms, and its marks are the means around their 10% and 90% points. Its count includes its share of the bonds, so a formally empty shell has one too.", "The shares of the highest filled and the lowest empty state are means over any states that are degenerate with them. Those within 0.3 eV can differ, since a flatter band nearby can outweigh that state.", "In reality the 5f states of Th are much changed by spin–orbit coupling and by correlation, which are left out, so their figures are only a rough guide.", "The rest of the states lies in shells that aren't named, such as most elements' outer s, or in no orbital, as between the atoms. Most metals' empty p shells aren't projected on, so their neighbours' counts and shares take in part of that weight.", "The d shell of Th is wide enough to take in part of the neighbours' states, so its weight in the filled states can be too high.", "The f shell of Th is empty in the free atom, so its count is mixed in from other states, and its weight in the filled states depends much on the projection.", "r²SCAN puts the empty f levels of Th too low, so their share of the lowest empty states can be too high.", "These states are calculated without spin–orbit coupling, which would split Th 5f and Th 6d.", "The remaining notes are on the crystal's structure and ground state.", "r²SCAN can choose the wrong magnetic order, or give one to a crystal that really has none."], "caution": "The crystal's structure or ground state is in some doubt; see the notes after the results.", "structure": {"cell": {"a": 7.478, "b": 8.921, "c": 6.239}, "sites": [["Cr", "4a", 0, 0, 0], ["Th", "4c", 0.1166, 0.25, 0.452], ["S", "4c", 0.4599, 0.25, 0.6352], ["S", "8d", 0.1673, 0.5567, 0.6757]], "relaxed_in": "r²SCAN", "starting_structure": "a calculated one from the Materials Project"}, "values": {"filled_shells": {"Cr 3d": {"electrons_per_atom": 4.8, "centre_eV": -2.18, "lower_mark_eV": -5.0, "upper_mark_eV": -0.5}, "Th 6d": {"electrons_per_atom": 2.2, "centre_eV": null, "lower_mark_eV": null, "upper_mark_eV": -2.4}, "Th 5f": {"electrons_per_atom": 0.6, "centre_eV": -2.97, "lower_mark_eV": -4.7, "upper_mark_eV": -1.0}, "S 3p": {"electrons_per_atom": 4.6, "centre_eV": -3.84, "lower_mark_eV": -5.6, "upper_mark_eV": -2.1}}, "shares_within_0.3_eV_of_the_valence_band_top_percent": {"Cr 3d": 63, "S 3p": 20, "Th 6d": 5, "Th 5f": 5, "the rest": 8}, "shares_within_0.3_eV_of_the_conduction_band_bottom_percent": {"Cr 3d": 53, "S 3p": 17, "Th 5f": 12, "Th 6d": 9, "the rest": 9}, "shares_of_the_highest_filled_state_percent": {"Cr 3d": 59, "S 3p": 22, "Th 5f": 6, "Th 6d": 4, "the rest": 9}, "shares_of_the_lowest_empty_state_percent": {"Cr 3d": 58, "S 3p": 14, "Th 6d": 10, "Th 5f": 9, "the rest": 9}}, "ground_state": {"method": "r²SCAN", "program": "our DFT code", "energy_above_hull_meV_per_atom": 0, "magnetic_order": "antiferromagnetic"}, "notes_on_the_results": {"notes": ["Part of Th 6d lies far down, among the s bands, which pull its lower mark down to −13.4 eV, and can pull its centre too, which comes out at −5.49 eV, so neither is given as a value.", "Energies are from the valence-band top, and states are counted down to −12 eV, or −17 for Cr 3d, Th 6d and S 3p. A shell may have gaps between its marks, so its centre is a mean and needn't be a level. Weight in a distant band can pull a mark far out, and the centre too.", "The remaining notes are on the crystal's structure and ground state.", "In its magnetic order, a distortion shifts atoms by up to 0.03 Å, which is averaged out in the structure that is given.", "Without a U, the gap in r²SCAN of a compound with moments on an open d shell can be several times too narrow."]}, "run_times": {"this_property": ["Our DFT code, r²SCAN single point with density of states (40 atoms, 60 k-points, 252-point k-mesh for the density of states, spin-polarised): 6.4 min on 16 vCPUs (AMD EPYC)."]}}